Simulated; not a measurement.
{"formula": "TaMo", "space_group": "Pm-3m", "property": "optical response and colour of a metal", "method": {"name": "r²SCAN", "program": "dft", "known_error": "In our tests on 21 metals, its reflectance near 633 nm missed the measured one by 4 percentage points in the median, but by 19 to 28 in copper, TiN and AuAl₂, and in an earlier test by 38 in VN."}, "notes": ["The spectrum is that of independent particles, without local fields or spin–orbit coupling. The free electrons' damping isn't calculated, but taken as 0.1 eV. The transitions between bands are smeared by 0.1 eV, and their lifetimes, which would smooth peaks and dips, are left out.", "A reflectance is a flat surface's at normal incidence, and the colour is that of its mirror reflection in daylight. They and ε are means over polarisations. The film is free-standing and has that mean ε, and the sunlight is AM1.5G. The sphere is far smaller than the wavelength, and a value for a range is a mean over photon energy. The dip is the lowest clear local minimum from 390 to 750 nm, and its place is only rough.", "The lowest plasmon is taken as the first energy at which ε₁ rises through zero with an ε₂ under 2, or under 5 if that zero is sharp. The strongest peak of energy loss can lie far higher. Over 8 eV ε₁ often grazes zero, so the plasmon can be many eV wide, and another zero could have counted. Its energy hasn't been tested against measurement."], "values": {"unscreened_plasma_energy_of_free_electrons_eV": 8.05, "lowest_plasmon_eV": 11.45, "interband_onset_eV": null, "reflectance_percent": {"450 nm": 49, "550 nm": 50, "633 nm": 54, "650 nm": 55}, "permittivity_at_633_nm": {"ε1": -2.7, "ε2": 16}, "dip_in_reflectance": {"wavelength_nm": 480, "reflectance_percent": 48}, "interband_ε2": {"0.5 eV": 41, "0.75 eV": 31, "1 eV": 27, "1.25 eV": 29, "1.5 eV": 18, "2 eV": 15, "3 eV": 19, "5 eV": 18}, "plasmonic_quality_−ε1/ε2_at_633_nm": 0.17, "colour_CIELAB": {"L*": 76, "a*": 3, "b*": 2, "C*": 3}, "sunlight_absorbed_by_an_opaque_piece_percent": 34, "daylight_through_a_10_nm_film_percent": 27, "absorption_of_a_small_sphere_in_water_um2_per_um3": {"400 to 700 nm": 13, "700 to 1350 nm": 4.2}, "mean_interband_ε2_from_800_to_2500_nm": 29}, "structure": {"cell": {"a": 3.215}, "sites": [["Ta", "1a", 0, 0, 0], ["Mo", "1b", 0.5, 0.5, 0.5]], "relaxed_in": "r²SCAN", "starting_structure": "a calculated one from the Open Quantum Materials Database"}, "ground_state": {"method": "r²SCAN", "program": "dft", "energy_above_hull_meV_per_atom": 0, "magnetic_order": "none"}, "notes_on_the_results": {"notes": ["The mean ε₁ first rises through zero at 2.14 eV, but with an ε₂ of 17 that is too damped to count as a plasmon. The lowest zero that is sharp, or has little loss, is the plasmon at 11.45 eV.", "Up to 8 eV, the mean ε₂ of the transitions between bands has a local peak of 25 at 4.3 eV. It is already over 1 at 0.3 eV, the lowest energy that is looked at, so no onset is given. A clear window, in which it stays under 1 just above the plasmon, is looked for only where the plasmon lies under 5 eV.", "The absorption of a small sphere of it in water has no strong, clear peak between 0.5 and 5 eV, but rises to 29 μm² per μm³ by 5 eV. The sphere's plasmon needs ε₁ near −3.5 and a small ε₂."]}, "run_times": {"this_property": ["r²SCAN single point with independent-particle optics (2 atoms, 2,048 k-points, 35 bands, k·p interpolation between the k-points): 16 s on 4 vCPUs (AMD EPYC)."]}}